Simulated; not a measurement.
{"formula": "Cs3NdSb2O6", "space_group": "P-3m1", "property": "relaxed structure and formation energy", "method": {"name": "r²SCAN", "program": "our DFT code", "known_error": "On compounds of trivalent lanthanides with 4f in the core in our tests, it missed measured volumes by 1.5% and five formation enthalpies by 0.1 eV per atom on average. Its competing phases and elements may have used any of our builds. Put on one zero, their energies agreed within 0.13 meV per atom in nine of ten, but about one magnetic run in fifty ended in another state."}, "notes": ["A learned potential took the relaxation's first steps, and DFT finished it. No distortion of lower symmetry was looked for, except any that an order of spins or orbitals brings, so the crystal may be unstable against one.", "The values with spin–orbit coupling rest on a further run, with no atom moved. All the others leave it out.", "The hull is built from a list of measured and predicted phases of these elements, in the same method. Most of those were relaxed by a learned potential and then loosely by DFT, which in a few left the potential's cell as it was.", "A label such as Cs1 counts that element's sites, in the structure's order.", "The formation energy is relative to bcc Cs, double hcp Nd, rhombohedral Sb and O₂ molecules.", "Our list of phases has no other structure of this formula, so none was compared.", "Nd is calculated as trivalent, with its 4f electrons held in the core, so their moment and levels are left out. Its PAW file is pslibrary's, regenerated with an added f projector that was set by agreement with VASP.", "Holding 4f in the core leaves false steps in formation energy from one lanthanide to the next. In our tests against measurement, and relative to La₂O₃, the sesquioxides in plain r²SCAN are bound too weakly by 0.4 eV for each Pr, 0.25 for Nd and 0.1 for Sm, and too strongly by up to 0.1 for Tb to Er and 0.2 for Tm. Gd's and Lu's, with 4f in the valence, are 0.15 and 0.2 too weak on that scale. The steps are smaller in alloys. The energy above the hull mostly cancels these steps. A frozen 4f shell overstates the lanthanides' contraction. In our r²SCAN tests against measured cells, insulators' volumes were typically 2% too large with Pr or Nd and 1 to 2% too small with Dy to Tm, against 0.5% too large with Y, La or Lu.", "The gap in r²SCAN is usually too narrow, but the 4f levels that are left out, above all Pr's and Tb's, can really lie inside a wide gap, and make the real one narrower still.", "Its values with spin–orbit coupling are our DFT code's without it, plus the changes that VASP finds in r²SCAN, since our DFT code can't add it with our PAW files that hold 4f electrons in the core."], "structure": {"cell": {"a": 6.358, "c": 7.935}, "sites": [["Cs", "1a", 0, 0, 0], ["Cs", "2d", "1/3", "2/3", 0.3301], ["Nd", "1b", 0, 0, 0.5], ["Sb", "2d", "1/3", "2/3", 0.7875], ["O", "6i", 0.177, 0.823, 0.6739]], "relaxed_in": "r²SCAN", "before_relaxation": {"source": "a calculated one from the Alexandria database", "space_group": "P-3m1", "cell": {"a": 6.431, "c": 8.033}, "sites": [["Cs", "1a", 0, 0, 0], ["Cs", "2d", "1/3", "2/3", 0.3299], ["Nd", "1b", 0, 0, 0.5], ["Sb", "2d", "1/3", "2/3", 0.7848], ["O", "6i", 0.1758, 0.8242, 0.673]]}}, "values": {"formation_energy_eV_per_atom": -2.104, "energy_above_hull_meV_per_atom": 0, "band_gap_eV": 3.28, "gap_is_direct": true, "least_direct_gap_eV": 3.28, "density_g_per_cm3": 5.28, "volume_Å3_per_atom": 23.15, "magnetic_order_without_4f_moments": "none", "formation_energy_with_spin_orbit_eV_per_atom": -2.097, "band_gap_with_spin_orbit_eV": 3.23, "least_direct_gap_with_spin_orbit_eV": 3.23, "dimensions_of_bonding": 3, "is_polar": false, "nearest_neighbours_Å": {"Sb–O": 1.94, "Nd–O": 2.39, "Cs–O": 3.18}, "neighbours": {"Cs1": "6 O at 3.24 Å", "Cs2": "9 O (6 at 3.18 and 3 at 3.23 Å)", "Nd": "6 O at 2.39 Å [NdO₆ octahedron]", "Sb": "3 O at 1.94 Å [SbO₃ trigonal pyramid]", "O": "1 Sb at 1.94 Å, 1 Nd at 2.39 Å and 4 Cs (2 at 3.18, 1 at 3.23 and 1 at 3.24 Å)"}, "shortest_distances_of_other_pairs_Å": {"Cs–Sb": 3.63, "Cs–Nd": 3.91}, "lowest_mixture_of_other_formulas": [{"formula": "Cs4Sb2O5", "space_group": "Pnma", "share_of_atoms": 0.655, "formation_energy_eV_per_atom": -1.652, "structure_is_by_analogy": true}, {"formula": "Nd3SbO7", "space_group": "Cmcm", "share_of_atoms": 0.306, "formation_energy_eV_per_atom": -3.105, "structure_is_from": "the Materials Project"}, {"formula": "CsSb2", "space_group": "C2/m", "share_of_atoms": 0.024, "formation_energy_eV_per_atom": -0.461, "structure_is_by_analogy": true}, {"formula": "CsSbO2", "space_group": "C2/c", "share_of_atoms": 0.016, "formation_energy_eV_per_atom": -1.635, "structure_is_from": "the Materials Project"}], "energy_above_that_mixture_meV_per_atom": -36}, "notes_on_the_results": {"notes": ["Through its 6 O, Nd shares corners with 6 Sb. Through its 3 O, Sb shares corners with 3 Nd. That count leaves out Cs.", "The relaxed crystal is itself among the listed phases, one from Alexandria.", "No moments survive from a start with parallel spins.", "The band gap is direct, at Γ.", "In VASP's r²SCAN, the gap with spin–orbit coupling is 3.24 eV, against 3.29 eV without it."]}, "run_times": {"relaxation_and_ground_state": ["The learned potential PET-OMat, first guess at the structure, which DFT may not use (12 atoms): 13 s on 4 vCPUs (AMD EPYC).", "Our DFT code, r²SCAN single point, 2 runs (12 atoms): 10 s (144 k-points) and 13 s (36 k-points, spin-polarised) on 4 vCPUs (Intel Xeon).", "Our DFT code, r²SCAN relaxation (12 atoms, 36 k-points, 5 steps): 13 s on 4 vCPUs (Intel Xeon).", "Our DFT code, r²SCAN single point with band energies, 2 runs (12 atoms, 36 k-points): 12 s (bands at 18 k-points) and 18 s (bands at 51 k-points) on 4 vCPUs (Intel Xeon)."]}}